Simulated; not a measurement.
{"formula": "NiPd2Au", "space_group": "R-3m", "property": "relaxed structure and formation energy", "method": {"name": "r²SCAN", "program": "dft", "known_error": "On magnetic metals in our tests, it missed measured formation enthalpies by 0.08 eV per atom and volumes by 2% on average. Its competing phases and elements may have used any of our builds. Put on one zero, their energies agreed within 0.13 meV per atom in nine of ten, but about one magnetic run in fifty ended in another state."}, "notes": ["A learned potential took the relaxation's first steps, and DFT finished it. No distortion of lower symmetry was looked for, except any that an order of spins or orbitals brings, so the crystal may be unstable against one.", "The values with spin–orbit coupling rest on a further run, with no atom moved and the spins started along c. All the others leave it out.", "The hull is built from a list of measured and predicted phases of these elements, in the same method. Most of those were relaxed by a learned potential and then loosely by DFT, which in a few left the potential's cell as it was.", "In our tests the cohesive energies of 22 transition metals missed by 0.4 eV per atom on average, and a compound carries its elements' errors in proportion.", "The states at the Fermi level are averaged over about 0.1 eV.", "The formation energy is relative to ferromagnetic fcc Ni, fcc Pd (ferromagnetic in r²SCAN, unlike the real metal; the moments lower that metal by about 10 meV per Pd atom) and fcc Au.", "r²SCAN can give a metal moments that are too large, or that the real one lacks, and can choose the wrong order."], "structure": {"cell": {"a": 2.784, "c": 26.47}, "sites": [["Ni", "3a", 0, 0, 0], ["Pd", "6c", 0, 0, 0.2576], ["Au", "3b", 0, 0, 0.5]], "relaxed_in": "r²SCAN", "before_relaxation": {"source": "a calculated one from the Alexandria database", "space_group": "R-3m", "cell": {"a": 2.813, "c": 26.631}, "sites": [["Ni", "3a", 0, 0, 0], ["Pd", "6c", 0, 0, 0.2572], ["Au", "3b", 0, 0, 0.5]]}}, "values": {"formation_energy_eV_per_atom": -0.022, "energy_above_hull_meV_per_atom": 41, "cohesive_energy_eV_per_atom": 4.09, "band_gap_eV": 0.0, "states_at_fermi_level_per_eV_per_atom": 0.51, "unenhanced_sommerfeld_coefficient_mJ_per_K2_per_mol_of_atoms": 1.2, "density_g_per_cm3": 13.14, "volume_Å3_per_atom": 14.8, "magnetic_order": "ferromagnetic", "kind_of_order_is_decided_in_this_method": true, "net_moment_μB_per_formula_unit": 1.53, "formation_energy_with_spin_orbit_eV_per_atom": -0.025, "band_gap_with_spin_orbit_eV": 0.0, "states_at_fermi_level_with_spin_orbit_per_eV_per_atom": 0.54, "dimensions_of_bonding": 3, "is_polar": false, "nearest_neighbours_Å": {"Ni–Pd": 2.57, "Au–Au": 2.78}, "neighbours": {"Ni": "6 Pd at 2.57 Å and 6 Ni at 2.78 Å [cuboctahedron]", "Pd": "3 Ni at 2.57 Å, 6 Pd at 2.78 Å and 3 Au at 2.90 Å [cuboctahedron]", "Au": "6 Au at 2.78 Å and 6 Pd at 2.90 Å [cuboctahedron]"}, "lowest_mixture_of_other_formulas": [{"formula": "PdAu", "space_group": "I4_1/amd", "share_of_atoms": 0.5, "formation_energy_eV_per_atom": -0.111, "structure_is_from": "our own calculations"}, {"formula": "NiPd3", "space_group": "P4/mmm", "share_of_atoms": 0.333, "formation_energy_eV_per_atom": -0.023, "structure_is_by_analogy": true}, {"formula": "Ni", "share_of_atoms": 0.167}], "energy_above_that_mixture_meV_per_atom": 41}, "notes_on_the_results": {"notes": ["Another structure of this formula, one built by analogy with a form of MnPd₂Au, in space group Fm-3m, lies 80 meV per atom above the crystal."]}, "run_times": {"relaxation_and_ground_state": ["The learned potential PET-OMat, first guess at the structure, which DFT may not use (4 atoms): 5 s on 4 vCPUs (AMD EPYC).", "r²SCAN single point, 8 runs: from 9 s (4 atoms, 169 k-points, spin-polarised) to 32 s (8 atoms, 361 k-points, spin-polarised, light settings) on 4 vCPUs (Intel Xeon), summing to 2.5 min.", "r²SCAN single point, 6 runs (spin-polarised): from 6 s (8 atoms, 392 k-points, light settings) to 43 s (16 atoms, 400 k-points, light settings) on 16 vCPUs, summing to 2.3 min.", "r²SCAN relaxation (4 atoms, 784 k-points, spin-polarised, 5 steps): 26 s on 4 vCPUs (Intel Xeon).", "r²SCAN relaxation, 2 runs (spin-polarised): 47 s (4 atoms, 3,456 k-points, 5 steps) and 55 s (8 atoms, 1,728 k-points, 4 steps) on 16 vCPUs (Intel Xeon).", "r²SCAN single point with band energies (4 atoms, 3,456 k-points, bands at 338 k-points, spin-polarised): 8 s on 16 vCPUs (AMD EPYC).", "r²SCAN single point with density of states (4 atoms, 2,646 k-points, spin-polarised): 25 s on 16 vCPUs (Intel Xeon).", "r²SCAN+SOC single point with density of states (4 atoms, 2,646 k-points): 63 s on 16 vCPUs (Intel Xeon).", "Together these used 1.7 vCPU-hours."]}}